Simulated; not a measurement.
{"formula": "BaIn2Sn2", "space_group": "I4/mmm", "property": "relaxed structure and formation energy", "method": {"name": "r²SCAN", "program": "dft", "known_error": "On alloys and other crystals with few anions or none in our tests, it missed measured formation enthalpies by 0.05 eV per atom and volumes by 1.5% on average. Its competing phases and elements may have used any of our builds. Put on one zero, their energies agreed within 0.13 meV per atom in nine of ten, but about one magnetic run in fifty ended in another state."}, "notes": ["A learned potential took the relaxation's first steps, and DFT finished it. No distortion of lower symmetry was looked for, except any that an order of spins or orbitals brings, so the crystal may be unstable against one.", "The values with spin–orbit coupling rest on a further run, with no atom moved. All the others leave it out.", "The hull is built from a list of measured and predicted phases of these elements, in the same method. Most of those were relaxed by a learned potential and then loosely by DFT, which in a few left the potential's cell as it was.", "The states at the Fermi level are averaged over about 0.1 eV.", "The formation energy is relative to bcc Ba, tetragonal In and grey Sn.", "Our list of phases has no other structure of this formula, so none was compared.", "r²SCAN puts grey tin, the reference for Sn, about 0.1 eV per atom too far below white tin, the metal (against the real difference in Mehl et al., arXiv:2010.07168). So a metal's formation energy can be about 0.1 eV too high for each Sn atom, as our fit to measured intermetallics also finds, with a wide scatter. That changes its energy above the hull only where elemental Sn is a competing phase."], "values": {"formation_energy_eV_per_atom": -0.449, "energy_above_hull_meV_per_atom": 16, "cohesive_energy_eV_per_atom": 3.12, "band_gap_eV": 0.0, "states_at_fermi_level_per_eV_per_atom": 0.31, "unenhanced_sommerfeld_coefficient_mJ_per_K2_per_mol_of_atoms": 0.74, "density_g_per_cm3": 6.38, "volume_Å3_per_atom": 31.44, "magnetic_order": "none", "formation_energy_with_spin_orbit_eV_per_atom": -0.452, "band_gap_with_spin_orbit_eV": 0.0, "states_at_fermi_level_with_spin_orbit_per_eV_per_atom": 0.32, "dimensions_of_bonding": 3, "is_polar": false, "nearest_neighbours_Å": {"In–In": 2.82, "In–Sn": 2.99, "Ba–Sn": 3.85}, "neighbours": {"Ba": "8 Sn at 3.85 Å and 10 In (8 at 4.01 and 2 at 4.15 Å)", "In": "1 In at 2.82 Å, 4 Sn at 2.99 Å and 5 Ba (4 at 4.01 and 1 at 4.15 Å)", "Sn": "4 In at 2.99 Å, 4 Sn at 3.76 Å and 4 Ba at 3.85 Å"}, "lowest_mixture_of_other_formulas": [{"formula": "BaIn4", "space_group": "I4/mmm", "share_of_atoms": 0.5, "formation_energy_eV_per_atom": -0.513, "structure_is_from": "the Materials Project"}, {"formula": "BaSn2", "space_group": "P-3m1", "share_of_atoms": 0.3, "formation_energy_eV_per_atom": -0.696, "structure_is_from": "the Materials Project"}, {"formula": "Sn", "share_of_atoms": 0.2}], "energy_above_that_mixture_meV_per_atom": 16}, "structure": {"cell": {"a": 5.316, "c": 11.125}, "sites": [["Ba", "2a", 0, 0, 0], ["In", "4e", 0, 0, 0.3735], ["Sn", "4d", 0, 0.5, 0.25]], "relaxed_in": "r²SCAN", "before_relaxation": {"source": "a calculated one from the Open Quantum Materials Database", "space_group": "I4/mmm", "cell": {"a": 5.322, "c": 11.236}, "sites": [["Ba", "2a", 0, 0, 0], ["In", "4e", 0, 0, 0.374], ["Sn", "4d", 0, 0.5, 0.25]]}}, "notes_on_the_results": {"notes": ["The relaxed crystal is itself among the listed phases, one from OQMD.", "No moments survive from a start with parallel spins."]}, "run_times": {"relaxation_and_ground_state": ["The learned potential PET-MAD, first guess at the structure, which DFT may not use (5 atoms): 13 s on 4 vCPUs (AMD EPYC).", "r²SCAN single point, 4 runs (5 atoms): from 8 s (200 k-points, light settings) to 13 s (600 k-points) on 4 vCPUs (AMD EPYC), summing to 42 s.", "r²SCAN relaxation (5 atoms, 245 k-points, 4 steps): 13 s on 4 vCPUs (AMD EPYC).", "r²SCAN single point with band energies (5 atoms, 288 k-points, bands at 153 k-points): 25 s on 4 vCPUs (AMD EPYC).", "r²SCAN single point with density of states (5 atoms, 147 k-points, 1,176-point k-mesh for the density of states): 18 s on 4 vCPUs (AMD EPYC).", "r²SCAN+SOC single point with density of states (5 atoms, 147 k-points, 1,176-point k-mesh for the density of states): 10 s on 16 vCPUs (AMD EPYC).", "Together these used 10 vCPU-minutes."]}}